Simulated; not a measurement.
{"formula": "Ta6RhSb", "space_group": "Pm-3", "property": "Mössbauer parameters", "of": {"nucleus": "121Sb"}, "method": {"name": "r²SCAN", "program": "dft", "known_error": "In our tests its isomer shifts missed 16 measured ones by 0.5 mm/s on average, and its quadrupole couplings missed 83 measured ones of various elements, three of them Sb's, by 10% in the median."}, "notes": ["The parameters are for atoms at rest. Velocities are for the γ ray of 37.13 keV.", "The isomer shift is against InSb, from the density at the nucleus by a straight line that is fitted to the measured shifts of 16 sites. In our tests that line put InSb itself at +0.47 mm/s, and not at zero. How well it ranks similar crystals hasn't been tested.", "The values leave out spin–orbit coupling."], "values": {"sites": {"Sb": {"isomer_shift_mm_per_s": 3.44, "quadrupole_coupling_mm_per_s": 0}}}, "structure": {"cell": {"a": 5.215}, "sites": [["Ta", "6f", 0.2467, 0, 0.5], ["Rh", "1a", 0, 0, 0], ["Sb", "1b", 0.5, 0.5, 0.5]], "relaxed_in": "r²SCAN", "starting_structure": "a calculated one from the Open Quantum Materials Database"}, "ground_state": {"method": "r²SCAN", "program": "dft", "energy_above_hull_meV_per_atom": 91, "magnetic_order": "none"}, "notes_on_the_results": {"notes": ["By Löwdin's projections, Sb's valence shell holds 1.39 s and 3.50 p electrons. These counts move charge from anions to cations, so they compare only between sites with like neighbours, and to about 0.03 electron. In a few test crystals an s electron was worth about −19 mm/s of shift, and a p electron +1."]}, "run_times": {"this_property": ["r²SCAN single point with electric field gradients (8 atoms, 2,662 k-points): 5 s on 16 vCPUs (AMD EPYC).", "r²SCAN single point with electric field gradients (8 atoms, 1,372 k-points): 14 s on 4 vCPUs (AMD EPYC).", "r²SCAN single point (8 atoms, 686 k-points): 24 s on 4 vCPUs (Intel Xeon).", "Together these used 3.9 vCPU-minutes."]}}